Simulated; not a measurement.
{"material": "amorphous Y₀.₆Mg₀.₄O₁.₃ on GaN", "family": "amorphous insulators on GaN and silicon carbide", "design": {"channel": "GaN", "host": "Y", "guest": "Mg", "share": 0.4, "nitrogen": 0}, "what": "one cell of amorphous Y₀.₆Mg₀.₄O₁.₃", "formula": "Mg19Y28O61", "method": "Quenched from the melt with the learned potential PET-MAD, which also gave the vibrations, and relaxed with its cell in r²SCAN (our DFT code). The gap with vibrations is from one snapshot, so its difference from the gap at rest is noisy. A gap is at Γ. It passes over one filled level for every 20 anions, and up to as many empty ones that are spread over fewer than ten atoms. The optical permittivity is from r²SCAN in VASP.", "check_against_measurements": {"summary": "Barriers for holes were compared with 18 photoemission values from three groups, mostly of simple oxides on GaN. A change of insulator within one group's values was 0.63 eV off, against 1.03 eV for predicting no change, but among the metal oxides alone it was hardly better than predicting no change. Barriers for electrons failed the same check (1.6 eV off, no better than no change), and oxynitrides, the interface's own dipole and the other properties are unchecked.", "properties": {"barrier for holes": {"bar": "missed, with an error in a change of 0.63 eV, where 0.5 was allowed and predicting no change gives 1.03", "least_change_taken_as_resolved": "0.65 eV"}}, "failed": {"barrier for electrons": "an error in a change of 1.63 eV, against a bar of 0.50 and 1.60 for predicting no change"}}, "known_limit": "Against 12 measured cases on GaN and SiC, ten of this method's conduction edges were within about 0.8 eV, as often high as low. MgO's was about 3 eV too low, and that of an oxide of Al and Ti 1.5 eV too high. So a change in the barrier for electrons between insulators was no better than predicting none.", "caveats": ["By our own rule, a cell is partly crystallised if its cations' strongest Bragg peak is over half a perfect crystal's. Glassy ones have 0.15 to 0.4 of it, and some lie between.", "The hybrid's gaps of these glasses can miss those of real films by about 2 eV either way. Silica's is 9.9 eV against a measured 8.9 (Afanas'ev and Stesmans, 2000), and MgO's barriers on GaN are 2.3 eV for holes and 0.1 for electrons, against a measured 1.2 and 2.8 (Supardan and colleagues, 2019)."], "quench_ps": 13.8, "partly_crystallised": false, "density_g_cm3": 4.313, "optical_permittivity_zz": 3.493, "gap_ev": {"r2scan": 4.023, "hse06": 4.987, "dielectric_dependent_pbe0": 6.046, "dielectric_dependent_pbe0_with_vibrations": 5.596}, "cations": {"Mg": {"anions_around": 4.421, "median_bond_angstrom": 2.008}, "Y": {"anions_around": 6.214, "median_bond_angstrom": 2.281}}, "largest_force_left_ev_angstrom": 0.028, "structure_from_learned_potential": {"lattice_angstrom": [[11.516, 0.0, 0.0], [0.0, 11.516, 0.0], [0.0, 0.0, 11.516]], "sites_fractional": [["Y", 0.5769, 0.3683, 0.741], ["O", 0.8836, 0.0428, 0.2481], ["O", 0.6083, 0.1051, 0.2943], ["Y", 0.9456, 0.1834, 0.3774], ["Mg", 0.2924, 0.8682, 0.1536], ["Y", 0.3501, 0.622, 0.0259], ["O", 0.1329, 0.9124, 0.2257], ["Y", 0.9553, 0.7376, 0.4762], ["Mg", 0.9138, 0.386, 0.1186], ["O", 0.018, 0.2401, 0.1905], ["Mg", 0.4578, 0.5074, 0.3049], ["O", 0.6795, 0.4425, 0.8945], ["Y", 0.7315, 0.9616, 0.346], ["Mg", 0.7422, 0.4498, 0.5139], ["Mg", 0.7327, 0.2935, 0.9591], ["Mg", 0.7947, 0.9662, 0.6265], ["Y", 0.4485, 0.8398, 0.802], ["Y", 0.1993, 0.9549, 0.3863], ["Mg", 0.5889, 0.2438, 0.4095], ["O", 0.5072, 0.9719, 0.9217], ["O", 0.7302, 0.6867, 0.0332], ["O", 0.3715, 0.9436, 0.6297], ["O", 0.819, 0.5957, 0.4599], ["Y", 0.4178, 0.0994, 0.2569], ["O", 0.53, 0.3512, 0.2808], ["O", 0.7252, 0.8754, 0.8887], ["Mg", 0.406, 0.3323, 0.1583], ["O", 0.9824, 0.5792, 0.9219], ["O", 0.7177, 0.1226, 0.016], ["O", 0.5027, 0.6905, 0.9156], ["O", 0.4365, 0.209, 0.8111], ["O", 0.6138, 0.514, 0.603], ["O", 0.2748, 0.2394, 0.2319], ["O", 0.0296, 0.0587, 0.9897], ["Y", 0.891, 0.1379, 0.0884], ["O", 0.7499, 0.3255, 0.4014], ["Y", 0.7884, 0.2124, 0.6249], ["O", 0.8517, 0.5171, 0.209], ["O", 0.604, 0.5918, 0.276], ["Mg", 0.9281, 0.5109, 0.3565], ["O", 0.0785, 0.4103, 0.7693], ["Y", 0.2825, 0.3322, 0.7955], ["O", 0.9137, 0.3121, 0.9498], ["Y", 0.4358, 0.5909, 0.6106], ["Y", 0.6755, 0.0508, 0.8457], ["Y", 0.7589, 0.6824, 0.2203], ["O", 0.4104, 0.4519, 0.7309], ["Y", 0.597, 0.8312, 0.0323], ["O", 0.7724, 0.6325, 0.783], ["Mg", 0.6967, 0.4165, 0.2563], ["O", 0.3687, 0.9203, 0.3088], ["O", 0.9648, 0.8066, 0.062], ["Mg", 0.9682, 0.8979, 0.2071], ["O", 0.5926, 0.2541, 0.5847], ["O", 0.5339, 0.7456, 0.6575], ["Y", 0.8646, 0.4635, 0.8192], ["O", 0.3963, 0.6273, 0.4189], ["O", 0.3479, 0.4904, 0.1706], ["O", 0.0529, 0.5882, 0.5835], ["O", 0.179, 0.2534, 0.9395], ["O", 0.816, 0.0709, 0.4885], ["O", 0.1336, 0.1271, 0.4319], ["Mg", 0.1327, 0.1333, 0.6008], ["O", 0.2659, 0.6727, 0.6493], ["O", 0.0683, 0.611, 0.3205], ["O", 0.1336, 0.8193, 0.4949], ["Y", 0.1916, 0.8646, 0.6819], ["O", 0.275, 0.8321, 0.8507], ["Mg", 0.6339, 0.1899, 0.1493], ["Y", 0.5003, 0.765, 0.3119], ["Y", 0.1504, 0.3827, 0.2621], ["Y", 0.2036, 0.6186, 0.4616], ["O", 0.6502, 0.8473, 0.2111], ["O", 0.4744, 0.1933, 0.0913], ["Mg", 0.4064, 0.1043, 0.9614], ["Y", 0.4443, 0.1315, 0.6309], ["O", 0.7091, 0.2403, 0.7971], ["Mg", 0.1672, 0.155, 0.0834], ["O", 0.8518, 0.0666, 0.7511], ["Mg", 0.5259, 0.8917, 0.5694], ["O", 0.7573, 0.3077, 0.135], ["O", 0.2819, 0.0207, 0.0612], ["O", 0.1282, 0.0353, 0.7352], ["Mg", 0.0973, 0.4097, 0.9499], ["Y", 0.0098, 0.1543, 0.8212], ["O", 0.6203, 0.8365, 0.4471], ["Mg", 0.278, 0.2587, 0.4519], ["O", 0.9887, 0.2148, 0.6161], ["O", 0.2024, 0.7362, 0.0687], ["Y", 0.1303, 0.8905, 0.9636], ["O", 0.0014, 0.366, 0.3932], ["O", 0.0731, 0.4562, 0.1102], ["O", 0.2274, 0.4247, 0.443], ["O", 0.051, 0.7908, 0.81], ["Y", 0.0415, 0.3954, 0.5818], ["O", 0.4321, 0.7681, 0.1329], ["O", 0.8472, 0.8139, 0.6019], ["O", 0.4162, 0.1624, 0.4378], ["Y", 0.7098, 0.6859, 0.6105], ["Y", 0.8711, 0.7583, 0.8958], ["Mg", 0.6501, 0.6056, 0.9072], ["O", 0.2392, 0.5135, 0.907], ["O", 0.6137, 0.0058, 0.6607], ["O", 0.2633, 0.2381, 0.624], ["Y", 0.1295, 0.609, 0.7807], ["O", 0.8754, 0.8091, 0.3174], ["O", 0.8475, 0.4012, 0.6394], ["Y", 0.0488, 0.6414, 0.1211]]}, "structure_after_r2scan": {"lattice_angstrom": [[11.445, 0.124, -0.008], [0.124, 11.57, 0.066], [-0.008, 0.066, 11.42]], "sites_fractional": [["Y", 0.5771, 0.3652, 0.7438], ["O", 0.8924, 0.0393, 0.2508], ["O", 0.6102, 0.1035, 0.29], ["Y", 0.9551, 0.1786, 0.3781], ["Mg", 0.2928, 0.8696, 0.1592], ["Y", 0.3544, 0.6261, 0.0234], ["O", 0.1412, 0.9042, 0.2408], ["Y", 0.9499, 0.7395, 0.485], ["Mg", 0.9144, 0.3843, 0.1206], ["O", 0.0249, 0.2382, 0.1917], ["Mg", 0.4594, 0.5096, 0.304], ["O", 0.6795, 0.442, 0.8979], ["Y", 0.7349, 0.9614, 0.3422], ["Mg", 0.7446, 0.4557, 0.5141], ["Mg", 0.7414, 0.2937, 0.9591], ["Mg", 0.769, 0.9603, 0.6226], ["Y", 0.4716, 0.8489, 0.8037], ["Y", 0.2138, 0.9502, 0.4023], ["Mg", 0.5854, 0.2416, 0.409], ["O", 0.5052, 0.9811, 0.937], ["O", 0.7373, 0.691, 0.0326], ["O", 0.3381, 0.9577, 0.5856], ["O", 0.8153, 0.6007, 0.4569], ["Y", 0.4178, 0.0975, 0.252], ["O", 0.5327, 0.355, 0.2812], ["O", 0.7035, 0.8715, 0.8716], ["Mg", 0.4041, 0.3356, 0.1603], ["O", 0.9747, 0.5859, 0.9149], ["O", 0.7254, 0.1212, 0.0124], ["O", 0.5066, 0.6933, 0.9157], ["O", 0.445, 0.2088, 0.8099], ["O", 0.612, 0.5137, 0.6055], ["O", 0.278, 0.2472, 0.2465], ["O", 0.0373, 0.0665, 0.9864], ["Y", 0.898, 0.1368, 0.0918], ["O", 0.7482, 0.3207, 0.4137], ["Y", 0.7871, 0.2172, 0.611], ["O", 0.8454, 0.5075, 0.2163], ["O", 0.6055, 0.5932, 0.2778], ["Mg", 0.9326, 0.5128, 0.3596], ["O", 0.0861, 0.4054, 0.7717], ["Y", 0.285, 0.3313, 0.7985], ["O", 0.9204, 0.3125, 0.9495], ["Y", 0.429, 0.5884, 0.6128], ["Y", 0.6626, 0.0588, 0.8459], ["Y", 0.7639, 0.6791, 0.2234], ["O", 0.4095, 0.4529, 0.7397], ["Y", 0.596, 0.8323, 0.0367], ["O", 0.7675, 0.6328, 0.7798], ["Mg", 0.7, 0.411, 0.2601], ["O", 0.3803, 0.918, 0.3155], ["O", 0.9679, 0.8139, 0.0547], ["Mg", 0.9783, 0.8917, 0.2113], ["O", 0.5885, 0.2481, 0.5886], ["O", 0.5154, 0.7485, 0.6464], ["Y", 0.8636, 0.4639, 0.8142], ["O", 0.3943, 0.6273, 0.4189], ["O", 0.3456, 0.4949, 0.1713], ["O", 0.0477, 0.5802, 0.5759], ["O", 0.2164, 0.2621, 0.9627], ["O", 0.8076, 0.0665, 0.4887], ["O", 0.1377, 0.1227, 0.4354], ["Mg", 0.1402, 0.1257, 0.607], ["O", 0.2579, 0.668, 0.65], ["O", 0.0732, 0.6015, 0.3078], ["O", 0.1283, 0.8127, 0.4956], ["Y", 0.1943, 0.8584, 0.6803], ["O", 0.292, 0.8554, 0.8428], ["Mg", 0.636, 0.1889, 0.1457], ["Y", 0.5051, 0.7624, 0.3137], ["Y", 0.1513, 0.3941, 0.262], ["Y", 0.1993, 0.6189, 0.4564], ["O", 0.6523, 0.8443, 0.2139], ["O", 0.4761, 0.2003, 0.0914], ["Mg", 0.3979, 0.1145, 0.9672], ["Y", 0.4372, 0.1335, 0.6273], ["O", 0.7239, 0.2441, 0.7941], ["Mg", 0.1706, 0.1601, 0.0948], ["O", 0.8351, 0.0541, 0.7443], ["Mg", 0.4989, 0.8938, 0.5516], ["O", 0.7625, 0.3012, 0.1375], ["O", 0.2896, 0.0296, 0.0828], ["O", 0.1198, 0.0283, 0.7433], ["Mg", 0.1023, 0.3997, 0.9532], ["Y", 0.9837, 0.1419, 0.8103], ["O", 0.6244, 0.8402, 0.4539], ["Mg", 0.2761, 0.2545, 0.4415], ["O", 0.9893, 0.2075, 0.6154], ["O", 0.2074, 0.7451, 0.059], ["Y", 0.1345, 0.898, 0.9517], ["O", 0.0022, 0.3626, 0.393], ["O", 0.0672, 0.4568, 0.1062], ["O", 0.2257, 0.4245, 0.4482], ["O", 0.0579, 0.7888, 0.8089], ["Y", 0.0545, 0.3869, 0.5801], ["O", 0.4339, 0.7665, 0.1356], ["O", 0.8396, 0.8112, 0.6126], ["O", 0.4205, 0.1631, 0.435], ["Y", 0.6977, 0.6902, 0.6056], ["Y", 0.8664, 0.7634, 0.8854], ["Mg", 0.6544, 0.6062, 0.9105], ["O", 0.2322, 0.5228, 0.9148], ["O", 0.5784, 0.9914, 0.6698], ["O", 0.2592, 0.2406, 0.6245], ["Y", 0.1243, 0.6034, 0.7786], ["O", 0.8777, 0.8066, 0.3188], ["O", 0.8543, 0.4013, 0.6353], ["Y", 0.0561, 0.6435, 0.1007]]}, "run_times": ["r²SCAN and HSE06 on the channel's crystal in our DFT code (4 atoms): 11 s on 16 vCPUs (Intel Xeon).", "melt, quench and vibrations of the glass with PET-MAD, 6 runs (108 atoms): 1,832 to 1,926 s each on 4 vCPUs (AMD EPYC).", "r²SCAN relaxation of the glass in our DFT code, 6 runs (108 atoms): 109 to 269 s each on 16 vCPUs (AMD EPYC, Intel Xeon).", "levels of the glass in our DFT code, once with HSE06 and twice with dielectric-dependent PBE0, 6 runs (108 atoms): 342 to 834 s each on 16 vCPUs (AMD EPYC, Intel Xeon).", "melt and quench of the insulator on the channel with PET-MAD, 10 runs (292 atoms): 548 to 1,705 s each on 16 vCPUs (AMD EPYC, Intel Xeon).", "r²SCAN relaxation of the stack in our DFT code, 10 runs (382 atoms): 461 to 1,445 s each on 16 vCPUs (Intel Xeon)."]}